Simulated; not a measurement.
{"material": "amorphous La₀.₇Zr₀.₃O₁.₆₅ on monolayer WS₂", "family": "amorphous insulators on monolayer channels", "design": {"channel": "WS2", "host": "La", "guest": "Zr", "share": 0.3, "nitrogen": 0}, "what": "one periodic stack of amorphous La₀.₇Zr₀.₃O₁.₆₅ and monolayer WS₂, with two interfaces", "formula": "La28W12Zr12H8O70S24", "method": "A stack is periodic, with one perfect trigonal prismatic sheet of 12 formula units between the two faces of a film of the insulator. The film was melted and quenched alone by the learned potential PET-MAD, with every mass set to 25 u, and four hydrogens on each face, which extra anions balance (two H₂O in an oxide). Restraints kept it within 21 Å, the anions apart, and each hydrogen on an anion near its face. That potential, with D3's dispersion, laid the sheet on the film and set the stack's height. Then r²SCAN+rVV10 relaxed its atoms for up to about eight steps at Γ, and r²SCAN at one other k-point lined up the sheet and the film's middle by the potentials at their atoms. The insulator's edges are medians over 6 cells of the glass alone, which PET-MAD quenched and r²SCAN relaxed. They are from PBE0 with 1/ε∞ of exact exchange, in one snapshot of PET-MAD's zero-point and 300 K vibrations. The sheet is cut from the 2H crystal, as r²SCAN+rVV10 relaxes that. Its edges are the free sheet's in HSE06, each moved as spin–orbit coupling moves r²SCAN's. The code is our DFT code, but for the crystal, the spin–orbit shifts and the glass's ε∞, which are VASP's.", "check_against_measurements": {"summary": "This method failed its check, against 20 barriers for holes by photoemission on MoS₂ and WS₂ of one or more layers. A change of insulator was 1.31 eV off (root mean square), where 0.5 was allowed and predicting no change gives 1.28. The values were 1.0 eV off, and the worst, one each of TiO₂ and ZnO, 2.5 eV. Three changes of channel on silica were 0.95 eV off, against 0.57. Six conduction edges by internal photoemission were from 0.4 eV too low to 1.4 eV too high. These figures are from before hydrogen was tethered to the anions in the melt. The channel's gap, which the barrier for electrons subtracts, is unchecked, as are the density, the permittivity and the bonds.", "properties": {}}, "caveats": ["The barriers rest on the dipoles of the film's faces, which the potential and the assumed amount of hydrogen set, and the standard errors leave that out. The potential feels no long-range field, and nothing keeps a film unpolarised. So a stack's barriers are for the film's middle, between faces whose own can differ by 2 eV. An insulator that is grown on a sheet may meet it quite differently, and its screening of the sheet's gap isn't included.", "A stack has a gap if r²SCAN gives it over 0.3 eV at its one k-point. The others are averaged in, and the mean is unsound if they are the majority.", "By our own rule, a cell is partly crystallised if its cations' strongest Bragg peak is over half a perfect crystal's. Glassy ones have 0.15 to 0.4 of it, and some lie between.", "The hybrid's gaps of these glasses can miss those of real films by about 2 eV either way. Silica's is 9.9 eV against a measured 8.9 (Afanas'ev and Stesmans, 2000).", "The quick quench leaves defects in some films, such as molecules of water, or silicon with under four anions."], "caution": "Some of these results are doubtful; see the notes after them.", "this_stack": {"electron_barrier_ev": 3.68, "hole_barrier_ev": -0.302, "r2scan_gap_at_one_k_point_ev": 0.976}, "mean_of_all_stacks": {"electron_barrier_ev": 3.221, "hole_barrier_ev": 0.154, "percent_with_a_gap": 100.0}, "partly_crystallised": false, "strongest_bragg_peak_of_the_cations": 0.467, "closest_pair_across_without_hydrogen": {"atoms": "S–O", "angstrom": 2.9}, "hydrogens_on_no_anion": 0, "oxygens_with_two_or_more_hydrogens": 0, "quench_ps": 15.6, "structure_from_learned_potential": {"lattice_angstrom": [[10.97, 0.0, 0.0], [-5.485, 9.5, 0.0], [0.0, 0.0, 24.638]], "sites_fractional": [["W", 0.1795, 0.6804, 0.0575], ["S", 0.8451, 0.3453, 0.9962], ["S", 0.847, 0.3473, 0.1231], ["W", 0.3451, 0.0134, 0.0588], ["S", 0.0112, 0.6781, 0.9948], ["S", 0.0144, 0.6807, 0.1215], ["W", 0.1785, 0.1783, 0.059], ["S", 0.8453, 0.8459, 0.995], ["S", 0.8454, 0.843, 0.1201], ["W", 0.3477, 0.514, 0.0589], ["S", 0.0116, 0.1792, 0.9952], ["S", 0.0125, 0.1804, 0.1217], ["W", 0.5118, 0.8449, 0.0591], ["S", 0.1803, 0.5124, 0.9952], ["S", 0.1821, 0.5164, 0.1203], ["W", 0.5126, 0.345, 0.06], ["S", 0.1798, 0.0138, 0.9948], ["S", 0.1776, 0.0124, 0.1223], ["W", 0.6777, 0.6777, 0.0584], ["S", 0.3461, 0.3458, 0.997], ["S", 0.3445, 0.3459, 0.1229], ["W", 0.8457, 0.0121, 0.059], ["S", 0.5122, 0.6792, 0.9949], ["S", 0.513, 0.6797, 0.1227], ["W", 0.6793, 0.1794, 0.0603], ["S", 0.3465, 0.8471, 0.9947], ["S", 0.3447, 0.8462, 0.1211], ["W", 0.8457, 0.5122, 0.0592], ["S", 0.5144, 0.1796, 0.9964], ["S", 0.5113, 0.1782, 0.1233], ["W", 0.0137, 0.8466, 0.0579], ["S", 0.6781, 0.5101, 0.9957], ["S", 0.6788, 0.5127, 0.1226], ["W", 0.0123, 0.3468, 0.0587], ["S", 0.6786, 0.0121, 0.9971], ["S", 0.6795, 0.0115, 0.123], ["O", 0.2591, 0.8985, 0.3846], ["O", 0.9509, 0.5693, 0.7102], ["La", 0.6828, 0.3119, 0.5675], ["Zr", 0.4791, 0.243, 0.694], ["La", 0.6619, 0.7103, 0.3896], ["O", 0.7814, 0.0365, 0.7855], ["O", 0.1545, 0.5793, 0.7766], ["Zr", 0.7909, 0.9367, 0.6254], ["La", 0.0426, 0.6928, 0.403], ["O", 0.9309, 0.1522, 0.6517], ["Zr", 0.5929, 0.5738, 0.7833], ["O", 0.5614, 0.0963, 0.7513], ["O", 0.1702, 0.4736, 0.6588], ["Zr", 0.1522, 0.6254, 0.6944], ["Zr", 0.269, 0.2655, 0.8284], ["La", 0.2982, 0.5868, 0.3603], ["O", 0.1626, 0.885, 0.2631], ["O", 0.8569, 0.172, 0.2803], ["O", 0.3771, 0.4496, 0.7919], ["O", 0.1015, 0.611, 0.3229], ["La", 0.5904, 0.2389, 0.8294], ["O", 0.3459, 0.1431, 0.5591], ["O", 0.5964, 0.1454, 0.4877], ["La", 0.6261, 0.8919, 0.263], ["La", 0.9429, 0.8275, 0.2919], ["Zr", 0.3106, 0.9475, 0.7624], ["La", 0.3689, 0.0574, 0.3073], ["O", 0.9068, 0.0999, 0.4402], ["O", 0.8515, 0.5849, 0.2441], ["O", 0.399, 0.6851, 0.2793], ["Zr", 0.3372, 0.629, 0.4978], ["O", 0.8304, 0.2759, 0.3834], ["O", 0.8371, 0.3318, 0.7951], ["La", 0.0131, 0.3594, 0.4576], ["O", 0.9106, 0.8086, 0.3907], ["O", 0.8962, 0.493, 0.4703], ["O", 0.4772, 0.7222, 0.4372], ["O", 0.9431, 0.9773, 0.5676], ["O", 0.3655, 0.8088, 0.5318], ["O", 0.1099, 0.3436, 0.3509], ["O", 0.0482, 0.5254, 0.8779], ["O", 0.9173, 0.9826, 0.2303], ["La", 0.2278, 0.7236, 0.2419], ["La", 0.393, 0.488, 0.6474], ["La", 0.3442, 0.0067, 0.467], ["La", 0.9371, 0.9334, 0.7646], ["O", 0.6784, 0.493, 0.8516], ["O", 0.1082, 0.8458, 0.7787], ["O", 0.575, 0.6095, 0.7074], ["O", 0.807, 0.6945, 0.7721], ["La", 0.6857, 0.0004, 0.4917], ["O", 0.6903, 0.7179, 0.2903], ["O", 0.8866, 0.3833, 0.6232], ["O", 0.3236, 0.0259, 0.6823], ["La", 0.048, 0.6492, 0.5503], ["O", 0.734, 0.7648, 0.486], ["O", 0.6737, 0.7208, 0.6094], ["La", 0.9838, 0.9505, 0.4766], ["La", 0.881, 0.4009, 0.2966], ["La", 0.7913, 0.2221, 0.7053], ["O", 0.6494, 0.9361, 0.6876], ["O", 0.3206, 0.258, 0.284], ["O", 0.4646, 0.4945, 0.3593], ["O", 0.8088, 0.5821, 0.5716], ["O", 0.596, 0.1756, 0.6457], ["O", 0.5698, 0.4056, 0.6336], ["La", 0.4401, 0.922, 0.6277], ["La", 0.3016, 0.6086, 0.8416], ["Zr", 0.6559, 0.6146, 0.5405], ["O", 0.0322, 0.0737, 0.3311], ["O", 0.3569, 0.1508, 0.7834], ["O", 0.187, 0.6065, 0.4412], ["La", 0.5765, 0.4707, 0.2819], ["O", 0.7507, 0.5029, 0.3494], ["O", 0.4531, 0.9463, 0.2539], ["O", 0.1942, 0.3688, 0.8728], ["O", 0.2223, 0.1419, 0.4659], ["O", 0.1717, 0.7505, 0.6297], ["O", 0.5561, 0.7328, 0.8077], ["O", 0.6962, 0.9365, 0.3551], ["La", 0.9409, 0.5867, 0.8032], ["O", 0.3586, 0.8015, 0.7135], ["O", 0.4361, 0.5412, 0.549], ["O", 0.3925, 0.2372, 0.8852], ["O", 0.309, 0.2639, 0.6806], ["O", 0.0749, 0.4391, 0.2329], ["Zr", 0.5771, 0.9077, 0.7665], ["La", 0.9441, 0.2475, 0.8515], ["O", 0.1962, 0.2825, 0.5793], ["Zr", 0.3369, 0.3101, 0.5197], ["O", 0.4464, 0.1947, 0.3915], ["O", 0.1033, 0.8275, 0.489], ["La", 0.2684, 0.263, 0.3811], ["O", 0.7142, 0.1652, 0.8877], ["O", 0.2724, 0.4085, 0.4606], ["La", 0.6726, 0.3477, 0.4222], ["O", 0.8806, 0.2303, 0.5341], ["O", 0.4071, 0.8826, 0.8177], ["O", 0.135, 0.4932, 0.5422], ["O", 0.6165, 0.2683, 0.2708], ["O", 0.5607, 0.4113, 0.5032], ["O", 0.9212, 0.8858, 0.6746], ["O", 0.6138, 0.3921, 0.7487], ["O", 0.0686, 0.1369, 0.8123], ["Zr", 0.8799, 0.1199, 0.3575], ["La", 0.0989, 0.2246, 0.2549], ["Zr", 0.02, 0.3203, 0.5958], ["La", 0.7801, 0.6153, 0.6702], ["O", 0.654, 0.9681, 0.5791], ["La", 0.1586, 0.069, 0.6245], ["H", 0.8611, 0.5889, 0.2052], ["H", 0.9094, 0.9498, 0.1934], ["H", 0.6052, 0.2121, 0.239], ["H", 0.0396, 0.4176, 0.1962], ["H", 0.3979, 0.2719, 0.9216], ["H", 0.671, 0.0994, 0.9171], ["H", 0.0352, 0.5367, 0.9158], ["H", 0.6736, 0.513, 0.8894]]}, "structure_after_r2scan": {"lattice_angstrom": [[10.97, 0.0, 0.0], [-5.485, 9.5, 0.0], [0.0, 0.0, 24.638]], "sites_fractional": [["W", 0.1946, 0.6825, 0.0554], ["S", 0.8588, 0.3473, 0.9931], ["S", 0.8605, 0.3494, 0.12], ["W", 0.3605, 0.0164, 0.0565], ["S", 0.027, 0.6823, 0.9921], ["S", 0.0287, 0.6834, 0.1195], ["W", 0.1935, 0.1819, 0.0562], ["S", 0.8604, 0.8492, 0.992], ["S", 0.8601, 0.8455, 0.1181], ["W", 0.3617, 0.517, 0.0564], ["S", 0.0262, 0.1819, 0.9924], ["S", 0.0274, 0.1833, 0.1198], ["W", 0.5274, 0.8484, 0.0569], ["S", 0.1959, 0.516, 0.992], ["S", 0.1965, 0.518, 0.1191], ["W", 0.5266, 0.3471, 0.057], ["S", 0.1952, 0.017, 0.992], ["S", 0.1933, 0.0156, 0.1202], ["W", 0.6929, 0.681, 0.0556], ["S", 0.3603, 0.3501, 0.9941], ["S", 0.3599, 0.3488, 0.1206], ["W", 0.8601, 0.015, 0.0566], ["S", 0.527, 0.6829, 0.9921], ["S", 0.5285, 0.6821, 0.1206], ["W", 0.693, 0.1808, 0.0573], ["S", 0.3621, 0.8502, 0.9924], ["S", 0.3599, 0.8489, 0.1197], ["W", 0.8608, 0.5156, 0.0563], ["S", 0.5285, 0.1816, 0.9931], ["S", 0.5262, 0.1809, 0.1212], ["W", 0.0287, 0.8498, 0.0555], ["S", 0.6926, 0.5134, 0.9928], ["S", 0.6931, 0.5151, 0.1198], ["W", 0.0282, 0.3501, 0.056], ["S", 0.6932, 0.0146, 0.9938], ["S", 0.694, 0.0143, 0.1213], ["O", 0.2505, 0.8991, 0.3808], ["O", 0.9474, 0.5712, 0.7119], ["La", 0.6824, 0.3092, 0.5677], ["Zr", 0.4748, 0.2447, 0.6938], ["La", 0.6566, 0.7139, 0.3922], ["O", 0.7743, 0.0288, 0.7942], ["O", 0.1479, 0.5723, 0.7763], ["Zr", 0.7858, 0.9354, 0.6263], ["La", 0.0308, 0.6884, 0.4037], ["O", 0.9303, 0.1519, 0.6532], ["Zr", 0.5899, 0.5728, 0.7842], ["O", 0.5566, 0.0897, 0.7538], ["O", 0.1669, 0.4762, 0.6588], ["Zr", 0.1474, 0.6265, 0.6941], ["Zr", 0.2683, 0.2618, 0.8299], ["La", 0.2917, 0.5883, 0.3627], ["O", 0.1554, 0.8893, 0.2581], ["O", 0.8443, 0.1664, 0.2813], ["O", 0.3735, 0.4463, 0.7948], ["O", 0.0969, 0.6136, 0.3217], ["La", 0.5908, 0.2386, 0.8288], ["O", 0.3387, 0.1407, 0.5613], ["O", 0.59, 0.1422, 0.4868], ["La", 0.6252, 0.8977, 0.2662], ["La", 0.9378, 0.8288, 0.2939], ["Zr", 0.3077, 0.9457, 0.7638], ["La", 0.3604, 0.0597, 0.3055], ["O", 0.8995, 0.0997, 0.4414], ["O", 0.8503, 0.5884, 0.2424], ["O", 0.3935, 0.6924, 0.2815], ["Zr", 0.3307, 0.627, 0.4998], ["O", 0.8278, 0.279, 0.3836], ["O", 0.8333, 0.3305, 0.7949], ["La", 0.0047, 0.3578, 0.4603], ["O", 0.9047, 0.8101, 0.3918], ["O", 0.8862, 0.4899, 0.4722], ["O", 0.472, 0.7267, 0.4397], ["O", 0.9374, 0.9795, 0.5684], ["O", 0.3592, 0.8063, 0.534], ["O", 0.1028, 0.3432, 0.3479], ["O", 0.0456, 0.5205, 0.8796], ["O", 0.9072, 0.9831, 0.2283], ["La", 0.223, 0.7259, 0.2433], ["La", 0.3882, 0.4867, 0.6482], ["La", 0.3382, 0.0027, 0.4649], ["La", 0.9319, 0.9326, 0.7646], ["O", 0.6763, 0.4917, 0.8533], ["O", 0.106, 0.8457, 0.7822], ["O", 0.5691, 0.6105, 0.7096], ["O", 0.8032, 0.6943, 0.7739], ["La", 0.6752, 0.9922, 0.4928], ["O", 0.6853, 0.7191, 0.2908], ["O", 0.883, 0.3823, 0.6263], ["O", 0.3192, 0.0264, 0.6851], ["La", 0.0441, 0.6495, 0.5502], ["O", 0.7273, 0.7629, 0.4882], ["O", 0.6674, 0.7195, 0.6108], ["La", 0.979, 0.9507, 0.4778], ["La", 0.8769, 0.4021, 0.2971], ["La", 0.7859, 0.2196, 0.7045], ["O", 0.6575, 0.9416, 0.6916], ["O", 0.3161, 0.2612, 0.2831], ["O", 0.4618, 0.4955, 0.362], ["O", 0.8048, 0.5807, 0.5728], ["O", 0.5903, 0.1746, 0.6465], ["O", 0.5616, 0.4046, 0.6341], ["La", 0.4308, 0.923, 0.6276], ["La", 0.2989, 0.6042, 0.8391], ["Zr", 0.6503, 0.6116, 0.5424], ["O", 0.025, 0.0736, 0.3322], ["O", 0.3548, 0.1467, 0.7873], ["O", 0.1806, 0.608, 0.4429], ["La", 0.5731, 0.4694, 0.2864], ["O", 0.7551, 0.5072, 0.3502], ["O", 0.4532, 0.9549, 0.2489], ["O", 0.1961, 0.3603, 0.8794], ["O", 0.2201, 0.1407, 0.467], ["O", 0.1648, 0.7531, 0.6306], ["O", 0.5505, 0.7283, 0.8112], ["O", 0.6895, 0.9383, 0.3576], ["La", 0.9391, 0.5878, 0.8036], ["O", 0.3544, 0.799, 0.7143], ["O", 0.4305, 0.5398, 0.5496], ["O", 0.3967, 0.2361, 0.8881], ["O", 0.3038, 0.2643, 0.6838], ["O", 0.0687, 0.4407, 0.2283], ["Zr", 0.5745, 0.9042, 0.7683], ["La", 0.942, 0.2467, 0.8485], ["O", 0.1931, 0.2834, 0.5812], ["Zr", 0.3321, 0.3071, 0.5216], ["O", 0.4413, 0.1963, 0.3891], ["O", 0.0981, 0.8263, 0.4878], ["La", 0.2635, 0.2636, 0.3835], ["O", 0.7138, 0.1599, 0.8931], ["O", 0.2647, 0.4063, 0.4616], ["La", 0.6655, 0.346, 0.4232], ["O", 0.8742, 0.2323, 0.5369], ["O", 0.4027, 0.8757, 0.8196], ["O", 0.131, 0.4923, 0.5434], ["O", 0.6143, 0.2704, 0.2688], ["O", 0.5548, 0.4083, 0.5045], ["O", 0.9175, 0.8829, 0.675], ["O", 0.6093, 0.3905, 0.7497], ["O", 0.0697, 0.1445, 0.8085], ["Zr", 0.8731, 0.1216, 0.3594], ["La", 0.0931, 0.2274, 0.2584], ["Zr", 0.0169, 0.3198, 0.5977], ["La", 0.7771, 0.6148, 0.6707], ["O", 0.6475, 0.9674, 0.5813], ["La", 0.1523, 0.0692, 0.6268], ["H", 0.8565, 0.5903, 0.2035], ["H", 0.9145, 0.9426, 0.1947], ["H", 0.6024, 0.1934, 0.2459], ["H", 0.0149, 0.4075, 0.1952], ["H", 0.4193, 0.3004, 0.918], ["H", 0.6586, 0.0584, 0.8917], ["H", 0.0289, 0.5295, 0.9173], ["H", 0.6698, 0.5135, 0.8907]]}, "definitions": "The barrier for holes is the channel's valence edge less the insulator's, and that for electrons is the insulator's conduction edge less the channel's. By our own rule, the glass's valence edge passes over one filled level for every 20 anions, which in oxides usually puts it 0.2 to 0.7 eV under the highest, and with nitrogen can put it further. Its conduction edge passes over up to as many empty levels that are spread over fewer than ten atoms.", "notes_on_the_results": {"caveats": ["Half or more of this design's stacks partly crystallised, so its mean barriers aren't those of a wholly amorphous insulator."]}, "run_times": ["r²SCAN and HSE06 on the channel in our DFT code, 2 runs (3 to 12 atoms): 22 to 28 s each on 16 vCPUs (AMD EPYC, Intel Xeon).", "melt, quench and vibrations of the glass with PET-MAD, 6 runs (98 atoms): 1,840 to 1,894 s each on 4 vCPUs (AMD EPYC).", "r²SCAN relaxation of the glass in our DFT code, 6 runs (98 atoms): 285 to 915 s each on 16 vCPUs (AMD EPYC, Intel Xeon).", "levels of the glass in our DFT code, once with HSE06 and twice with dielectric-dependent PBE0, 6 runs (98 atoms): 290 to 583 s each on 16 vCPUs (AMD EPYC).", "melt and quench of the film with PET-MAD, 16 runs (118 atoms): 759 to 1,712 s each on 4 vCPUs (AMD EPYC, Intel Xeon).", "relaxation of the sheet on the film with PET-MAD and D3, 16 runs (154 atoms): 319 to 630 s each on 4 vCPUs (AMD EPYC, Intel Xeon).", "r²SCAN+rVV10 relaxation of the stack in our DFT code, 16 runs (154 atoms): 95 to 404 s each on 16 vCPUs (AMD EPYC, Intel Xeon)."]}